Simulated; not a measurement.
{"formula": "Au6In", "space_group": "P4/mmm", "property": "relaxed structure and formation energy", "method": {"name": "r²SCAN", "program": "dft", "known_error": "On alloys and other crystals with few anions or none in our tests, it missed measured formation enthalpies by 0.05 eV per atom and volumes by 1.5% on average. Its competing phases and elements may have used any of our builds. Put on one zero, their energies agreed within 0.13 meV per atom in nine of ten, but about one magnetic run in fifty ended in another state."}, "notes": ["A learned potential took the relaxation's first steps, and DFT finished it. No distortion of lower symmetry was looked for, except any that an order of spins or orbitals brings, so the crystal may be unstable against one.", "The values with spin–orbit coupling rest on a further run, with no atom moved. All the others leave it out.", "The hull is built from a list of measured and predicted phases of these elements, in the same method. Most of those were relaxed by a learned potential and then loosely by DFT, which in a few left the potential's cell as it was.", "In our tests the cohesive energies of 22 transition metals missed by 0.4 eV per atom on average, and a compound carries its elements' errors in proportion.", "The states at the Fermi level are averaged over about 0.1 eV.", "A label such as Au1 counts that element's sites, in the structure's order.", "The formation energy is relative to fcc Au and tetragonal In.", "Our list of phases has no other structure of this formula, so none was compared."], "values": {"formation_energy_eV_per_atom": -0.011, "energy_above_hull_meV_per_atom": 70, "cohesive_energy_eV_per_atom": 3.29, "band_gap_eV": 0.0, "states_at_fermi_level_per_eV_per_atom": 0.31, "unenhanced_sommerfeld_coefficient_mJ_per_K2_per_mol_of_atoms": 0.73, "density_g_per_cm3": 15.87, "volume_Å3_per_atom": 19.38, "magnetic_order": "none", "formation_energy_with_spin_orbit_eV_per_atom": -0.008, "band_gap_with_spin_orbit_eV": 0.0, "states_at_fermi_level_with_spin_orbit_per_eV_per_atom": 0.32, "dimensions_of_bonding": 3, "is_polar": false, "nearest_neighbours_Å": {"Au–Au": 2.81, "Au–In": 2.86}, "neighbours": {"Au1": "8 Au at 2.81 Å [distorted cube]", "Au2": "4 In at 2.86 Å and 8 Au at 2.99 Å [cuboctahedron]", "Au3": "8 Au (2 at 2.81, 4 at 2.86 and 2 at 2.99 Å) and 2 In at 2.99 Å", "In": "12 Au (4 at 2.86 and 8 at 2.99 Å) [cuboctahedron]"}, "lowest_mixture_of_other_formulas": [{"formula": "Au5In", "space_group": "R32", "share_of_atoms": 0.857, "formation_energy_eV_per_atom": -0.095, "structure_is_from": "Alexandria"}, {"formula": "Au", "share_of_atoms": 0.143}], "energy_above_that_mixture_meV_per_atom": 70}, "structure": {"cell": {"a": 4.046, "c": 8.285}, "sites": [["Au", "1a", 0, 0, 0], ["Au", "1d", 0.5, 0.5, 0.5], ["Au", "4i", 0, 0.5, 0.2351], ["In", "1b", 0, 0, 0.5]], "relaxed_in": "r²SCAN", "before_relaxation": {"source": "a calculated one from the Alexandria database", "space_group": "P4/mmm", "cell": {"a": 4.064, "c": 8.519}, "sites": [["Au", "1a", 0, 0, 0], ["Au", "1d", 0.5, 0.5, 0.5], ["Au", "4i", 0, 0.5, 0.2347], ["In", "1b", 0, 0, 0.5]]}}, "notes_on_the_results": {"notes": ["No lower state came from starting with parallel spins."]}, "run_times": {"relaxation_and_ground_state": ["The learned potential PET-MAD, first guess at the structure, which DFT may not use (7 atoms): 16 s on 4 vCPUs (AMD EPYC).", "r²SCAN single point, 5 runs (7 atoms): from 7 s (216 k-points, light settings) to 21 s (648 k-points) on 4 vCPUs (Intel Xeon), summing to 64 s.", "r²SCAN relaxation (7 atoms, 294 k-points, 6 steps): 17 s on 4 vCPUs (Intel Xeon).", "r²SCAN relaxation (7 atoms, 648 k-points, 7 steps): 19 s on 16 vCPUs (Intel Xeon).", "r²SCAN single point with band energies (7 atoms, 384 k-points, bands at 160 k-points): 21 s on 4 vCPUs (Intel Xeon).", "r²SCAN single point with density of states (7 atoms, 128 k-points, 1,024-point k-mesh for the density of states): 22 s on 4 vCPUs (Intel Xeon).", "r²SCAN+SOC single point with density of states (7 atoms, 128 k-points, 1,024-point k-mesh for the density of states): 14 s on 16 vCPUs (Intel Xeon).", "Together these used 18 vCPU-minutes."]}}